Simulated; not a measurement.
{"defect": "a vacancy of O", "passivant": "F", "place": "1.1 Å into the amorphous Al₂O₃ from interface 1, β-Ga₂O₃(-201) under amorphous Al₂O₃", "stack": "amorphous Al₂O₃ on β-Ga₂O₃(-201)", "series": ["the passivants of one O vacancy (at O253, a vacancy of O) in a stack of amorphous Al₂O₃ on β-Ga₂O₃(-201), by the passivant", "F at the O vacancy of amorphous Al₂O₃ in a stack of amorphous Al₂O₃ on β-Ga₂O₃(-201), by its depth at interface 1, β-Ga₂O₃(-201) under amorphous Al₂O₃"], "model": "The clean cell has 270 atoms and is 10.6 × 10.6 Å in the plane. It repeats 14 Å of β-Ga₂O₃ and 11 Å of amorphous Al₂O₃, with no vacuum. The periodic stack has 14 Å of β-Ga₂O₃(-201), at its own lattice, and 11 Å of amorphous Al₂O₃, with two abrupt interfaces and no hydrogen. The glass was melted and quenched between the crystal's faces, with springs to keep the crystal whole, on the learned potential NEP89, and then annealed on the learned potential PET-MAD, while a restraint kept the layers from polarising along the normal. This one was chosen from 8 that r²SCAN relaxed, by their energies, gaps, built-in fields and odd coordinations. r²SCAN aged it by keeping whichever of 350 local disturbances lowered it, and relaxed its atoms and its period. It keeps a mean in-plane tension of 4 GPa, the interfaces' own included. It is one model of many possible local structures. The Al₂O₃ has partly ordered, following the crystal, with its O in five planes, so it is no true glass, though its band edges are taken as the glass's.", "method": "Plane-wave PAW DFT in our DFT code, with waves that fade out about a cutoff of 510 eV and end at 561, the one k-point (¼, ¼, ¼) and 0.01 eV of Gaussian smearing. The meta-GGA r²SCAN and the screened hybrid HSE06 each relaxed all the atoms, at a fixed lattice. The learned potential PET-MAD, which knows no charge, relaxed 52 starts of the bare defect and 48 with the passivant, and proposed their forms. Rough neutral single points, and then the relaxed states' orbitals, suggested which charges could be stable with the Fermi level between about 0.0 and 5.8 eV on HSE06's scale below. No charge past ±4 was tried, nor past ±2 in a cell that differs from the clean one only by an O atom or an added H. r²SCAN relaxed the likeliest forms, and any that were built by rule, with the charge +2, +1 or 0 when bare and +1 or 0 with the passivant. In each charge that the bare defect or the passivated one held, it also relaxed any new form among the lowest two that another learned potential found from those forms and 32 or more distortions. For the bare and the passivated defect that search had two rounds, whose starts and forms are counted together, repeats included. The second had more and other distortions, and handed up to twice as many forms to r²SCAN. HSE06 relaxed the lowest of them, and further starts. Each charge's lowest state was then solved again with a free spin and a search for lower electronic states. A charge counts only if it stays at the defect, and its periodic images are removed by this study's own solution of Komsa and Pasquarello's model for layered dielectrics. The single points are only of the charges that HSE06 holds. So small a cell can't show a shallow level. A layer's band edges are calculated apart, in the same functional on a k-mesh, and lined up by the potential at its inner atoms. They are the bulk material's, and lack a thin layer's confinement, though a monolayer's are those of the lone sheet. A crystal's have r²SCAN's shift from spin–orbit coupling, which nothing else has, and a glass's lie in the tails of its bands. No energy has vibrations or temperature.", "known_errors": "Against 10 measured activation energies of H₂'s reaction with dangling bonds and of the H's loss, with zero-point terms, HSE06 was 0.35 eV off on average (16% of their size). That missed our marks, but beat predicting no change between like cases. The others' mean misses were: HISS 0.36 eV (17%), r²SCAN 0.39 eV (18%). At the Si and Ge of a channel, its barriers counted from H₂ in the gas were on average 0.33 eV too low (21%), and its energies to free an H atom 0.48 eV too high (18%). Some of the measured barriers count from H₂ dissolved in the oxide, which could move that first error by 0.1 eV (6%) either way. Those are all in Si, SiGe, SiC or SiO₂, and no other material's, passivant's or step's energy was checked. r²SCAN's anharmonic X–H stretches were on average 2.6% from 12 measured ones, some of them on free surfaces. That failed our check, as it did no better between like cases than predicting no change. Against 10 measured levels of dangling bonds at Si and SiC under SiO₂, HSE06 was 0.58 eV off on average (28% of the gap). That failed our check, as it did no better between like cases than predicting no change. On Si its +1/0 levels were on average 0.31 eV too low (28%), and its 0/−1 levels 0.13 eV too high (12%). On SiC those of a C adatom over a second-layer C, which may not be the measured centre, were 2.01 eV too high (62%). Against 46 measured levels of main-group defects in bulk crystals, placed in the middle of such stacks' channels, HSE06 gave a value for 43, and was 0.13 eV off on average (7% of the gap). That missed our marks, but beat predicting no change between like cases. Against 24 measured levels of transition metals placed likewise, HSE06 was 0.18 eV off on average (13% of the gap). That passed our check. Against 9 measured levels in insulators, which are less surely assigned, HSE06 gave a value for 7, and was 0.54 eV off on average (8% of the insulator's calculated gap), mostly too low. That missed our marks, but beat predicting no change between like cases. Against 36 measured valence offsets at insulators, HSE06 was 0.73 eV off on average (36% of their size), mostly too low. That missed our marks, but beat predicting no change between like cases. HSE06's isotropic hyperfine couplings were a median of 22% from 9 measured ones. That missed our marks, but beat predicting no change between like cases. This stack's HSE06 barrier for holes from β-Ga₂O₃ into amorphous Al₂O₃, as a mean over its interfaces, is 0.77 eV (14% of the latter layer's calculated gap) under the median of 3 laboratories' measurements, which span 0.8 eV. A 4×4 k-mesh moved r²SCAN's formation energies of seven defects by up to 0.03 eV (about 1%) in a stack on Si that is 12 Å wide, and a Si vacancy's by 0.18 eV (about 5%) in one of 11 Å. The search for forms had one round unless the method says two, and it can miss a lower one, above all in a glass. After one round, a harder search put some charge over 0.1 eV lower in r²SCAN in 18 of 70 random defects, by 0.55 eV on average (19% of those formation energies) and up to 1.3. After two, a third round did so in 8 of 50 others, by 0.47 eV on average (23% of those formation energies) and up to 1.0. A state with fewer than two unpaired electrons had our DFT code's light search for lower electronic states, and its standard one lowered none of 180 such states. In 139 defects, VASP's r²SCAN levels on the same structures differed by 0.02 eV on average (0.8% of the first layer's HSE06 gap). In 73 cases drawn at random, a wider search from another seed found a passivated form over 0.1 eV lower in r²SCAN for 21, by up to 3.44 eV (74% of its binding energy). In 69 cases, VASP's r²SCAN binding energy on the same structures differed by 0.03 eV on average (0.5%).", "notes": ["The lone interstitial: In HSE06's charge −1 it brings the new bonds Al167–F271, Al186–F271 and Al197–F271. Charge +2 and +1 is lower in part of the gap, with holes in a new bond between two of the stack's anions beside the F.", "In HSE06 the valence band of amorphous Al₂O₃ reaches into the gap of β-Ga₂O₃, to 0.68 eV, so a level or a Fermi level under that lies in that band.", "Bare: No vacancy was annealed. An ionic glass can close up around an ionised one, so charge +2 may reach lower forms, which would raise its levels. In two bulk cells of amorphous IGZO, anneals gained 0.5 to 0.9 eV, though much of that may have been the glass's own ageing.", "Bare: The defect may have further levels in its own layer's wider gap, since a charge whose orbital lies in the bands of β-Ga₂O₃ can't be kept on it here.", "With the passivant: Other charges were tried only in r²SCAN, which gave none that HSE06 took up. This cell can't show a shallow level.", "With the passivant: The defect may have further levels in its own layer's wider gap, since a charge whose orbital lies in the bands of β-Ga₂O₃ can't be kept on it here."], "conventions": "Edges, levels and orbitals count from each functional's own valence edge of β-Ga₂O₃, where that layer comes nearest to the bare defect, though a lone interstitial inside that layer counts from the edge at its own place. A built-in field makes that edge vary with depth, which moves any energy that changes the charge. A binding energy is what it takes to remove the passivant, and a reaction energy is negative where passivation gives energy off. An energy at an edge or at mid-gap has the Fermi level there in β-Ga₂O₃, and each defect in its lowest held charge. Atoms keep their numbers in the clean stack, added ones follow those, and z runs across the layers. Each near atom is at its periodic image nearest the defect, so a bond may cross the cell's edge. An IAO charge is an atom's charge in our DFT code's intrinsic atomic orbitals.", "band_edges_eV": {"HSE06": {"β-Ga₂O₃": {"valence": 0.0, "conduction": 4.19}, "amorphous Al₂O₃": {"valence": 0.68, "conduction": 6.12}}, "HISS": {"β-Ga₂O₃": {"valence": 0.0, "conduction": 5.35}, "amorphous Al₂O₃": {"valence": 0.74, "conduction": 7.25}}, "TASK": {"β-Ga₂O₃": {"valence": 0.0, "conduction": 4.22}, "amorphous Al₂O₃": {"valence": 0.73, "conduction": 6.85}}, "r²SCAN": {"β-Ga₂O₃": {"valence": 0.0, "conduction": 3.02}, "amorphous Al₂O₃": {"valence": 0.67, "conduction": 5.04}}, "G₀W₀ from HSE06, in the bulk crystal, on HSE06's scale, with no like correction to the defect's levels": {"known_error": "G₀W₀'s edges aren't shown to be better than the hybrids'. It has no vertex terms or vibrations, its gap of Si is 1.41 eV, or 26% over the 1.12 measured at room temperature, and a start from r²SCAN made seven crystals' gaps 6 to 15% narrower.", "β-Ga₂O₃": {"valence": -1.09, "conduction": 4.38}}}, "binding_energy_eV": {"against a free F atom": {"with both in charge +1": {"HSE06": 7.17, "HISS": 7.42, "r²SCAN": 7.45}, "at the valence edge": {"HSE06": 3.35, "HISS": 2.89, "r²SCAN": 4.58}, "at mid-gap": {"HSE06": 5.45, "HISS": 5.56, "r²SCAN": 6.09}, "at the conduction edge": {"HSE06": 6.29, "HISS": 6.19, "r²SCAN": 6.95}}, "against interstitial F, as found at one place 5.2 Å into the amorphous Al₂O₃": {"at the valence edge, with that as the fluoride ion": {"HSE06": 3.77, "r²SCAN": 3.86}, "at mid-gap, with that as the fluoride ion": {"HSE06": 3.77, "r²SCAN": 3.86}, "at the conduction edge, with that as the fluoride ion": {"HSE06": 2.52, "r²SCAN": 3.21}, "at the valence edge, with that in its lowest charge, which in HSE06 is +2": {"HSE06": -1.94}}}, "reaction_energy_at_mid-gap_eV": {"exchanging atoms with F₂ molecules": {"HSE06": -4.67, "HISS": -4.92, "r²SCAN": -5.24}, "from HF, giving off 1/2 H₂": {"HSE06": -1.76, "HISS": -1.88, "r²SCAN": -2.42}}, "effect on the gap of β-Ga₂O₃": {"bare, it has a deep level in the gap; with the passivant, it has the charge +1 across the gap, as a fixed charge or an ionised donor": ["HSE06", "HISS", "r²SCAN"]}, "lowest_held_charges_as_the_Fermi_level_rises_through_that_gap": {"bare": {"HSE06": ["+2", "0"], "HISS": ["+2", "0"], "TASK": ["+2", "0"], "r²SCAN": ["+2", "0"]}, "passivated": {"HSE06": ["+1"], "HISS": ["+1"], "r²SCAN": ["+1"]}}, "charge_transition_levels_eV": {"bare": {"+2/+1, which are never the lowest together in HSE06": {"HSE06": 3.82, "HISS": 4.53, "TASK": 3.33, "r²SCAN": 2.87}, "+2/0": {"HSE06": 3.57, "HISS": 4.33, "TASK": 3.05, "r²SCAN": 2.7}, "+1/0, which are never the lowest together in HSE06": {"HSE06": 3.32, "HISS": 4.12, "TASK": 2.77, "r²SCAN": 2.52}}, "passivated": "No deep level was found."}, "agreement_of_the_functionals": {"spread_of_the_binding_energy_at_mid-gap": "0.64 eV, or 12% of HSE06's binding energy", "all_give_the_reaction_with_the_elements_one_sign": true, "all_give_one_effect_on_the_gap": true}, "bare_at_mid-gap_in_HSE06": [{"charge": "+2", "net_spin_moment_mu_B": 0, "atoms": [{"atom": "Al161", "bonds_angstrom": {"O221": 1.735, "O125": 1.75, "O256": 1.785, "O136": 2.0}, "bond_angles_degrees": [87.0, 95.9, 105.4, 110.5, 127.8, 131.5], "iao_charge": 1.33, "iao_charge_in_the_clean_stack": 1.34}, {"atom": "Al153", "bonds_angstrom": {"O255": 1.762, "O201": 1.804, "O121": 1.816, "O211": 1.877}, "bond_angles_degrees": [93.5, 102.1, 102.7, 108.8, 111.3, 136.4], "iao_charge": 1.34, "iao_charge_in_the_clean_stack": 1.34}, {"atom": "Al181", "bonds_angstrom": {"O210": 1.821, "O240": 1.826, "O250": 1.839, "O211": 1.86}, "bond_angles_degrees": [85.6, 89.3, 100.3, 104.8, 125.4, 139.7], "iao_charge": 1.35, "iao_charge_in_the_clean_stack": 1.28}, {"atom": "Al152", "bonds_angstrom": {"O255": 1.813, "O261": 1.813, "O266": 1.827, "O217": 1.906, "O233": 2.037}, "iao_charge": 1.31, "iao_charge_in_the_clean_stack": 1.26}, {"atom": "O211", "bonds_angstrom": {"Al181": 1.86, "Al153": 1.877, "Al162": 2.033}, "bond_angles_degrees": [108.6, 120.3, 131.0], "iao_charge": -0.86, "iao_charge_in_the_clean_stack": -0.87}], "distances_across_the_defect_angstrom": {"Al153–Al181": 3.4, "Al161–Al153": 3.91, "Al161–Al181": 4.2}, "new_bonds_angstrom": {"O136–Al161": 2.0, "Al153–O211": 1.88}, "broken_bonds_angstrom": {"Al152–O211": 2.93}, "largest_move_of_a_host_atom_angstrom": {"within 5 Å": 1.31, "beyond": 0.15}, "included_correction_for_periodic_images_eV": 0.32}], "passivated_in_HSE06": [{"charge": "+1", "net_spin_moment_mu_B": 0, "atoms": [{"atom": "F271", "bonds_angstrom": {"Al161": 1.826, "Al153": 1.846}, "bond_angles_degrees": [130.5], "iao_charge": -0.46}], "new_bonds_angstrom": {"Al153–F271": 1.85, "Al161–F271": 1.83}, "largest_move_of_a_host_atom_angstrom": {"within 5 Å": 0.25, "beyond": 0.09}, "included_correction_for_periodic_images_eV": 0.1, "near_atoms_angstrom": {"F271": [0.0, 0.0, 0.0], "Al161": [0.78, 1.6, -0.42], "Al153": [-1.65, -0.68, -0.46], "Al181": [1.46, -1.52, 1.45], "O211": [-0.31, -1.7, 1.99], "O125": [0.78, 1.34, -2.17], "O221": [-0.35, 2.64, 0.4], "O121": [-1.43, -0.8, -2.2], "O201": [-2.73, 0.49, 0.32], "O144": [1.32, -1.46, -1.97], "Al165": [-1.92, 2.04, 1.05], "O231": [-1.35, 1.15, 2.45], "O256": [2.4, 1.88, 0.2], "O255": [-2.06, -2.31, 0.08], "O250": [2.16, 0.02, 2.28], "O233": [0.8, -3.13, 0.3], "O240": [2.99, -1.26, 0.34]}}], "higher_forms_with_the_passivant": {"charge +1": {"r²SCAN": [{"eV_higher": 0.26, "net_spin_moment_mu_B": 0, "new_bonds_angstrom": {"O132–Al153": 1.98, "Al161–F271": 1.75, "Al181–F271": 1.93}}, {"eV_higher": 0.97, "net_spin_moment_mu_B": 0, "new_bonds_angstrom": {"Al153–F271": 1.79, "Al161–O246": 1.85, "Al161–O250": 1.85, "Al181–F271": 1.99}, "broken_bonds_angstrom": {"O125–Al161": 3.71, "Al191–O250": 2.76}}]}}, "charges_tried_and_not_held_with_the_passivant": {"r²SCAN": {"0": "an electron lay in the stack's own empty states, wholly or in part"}}, "run_times": ["r²SCAN relaxation in our DFT code, 44 runs (269 to 271 atoms): 55 to 954 s each on 16 vCPUs (AMD EPYC, AMD EPYC 9755, AMD EPYC 9R45, Intel Xeon, Intel Xeon 6975P-C, Intel Xeon Platinum 8488C).", "search of the defect's forms with the learned potential PET-MAD, 6 runs (269 to 271 atoms): 159 to 406 s each on 16 vCPUs (AMD EPYC, Intel Xeon).", "r²SCAN single point with a search for lower states in our DFT code, 7 runs (269 to 271 atoms): 108 to 770 s each on 16 vCPUs (AMD EPYC, Intel Xeon).", "r²SCAN rough single points on the proposed forms in our DFT code, 14 runs (269 to 271 atoms): 46 to 938 s each on 16 vCPUs (AMD EPYC, Intel Xeon, Intel Xeon 6975P-C, Intel Xeon Platinum 8375C).", "relaxations with a learned potential, and not DFT, 12 runs (269 to 271 atoms): 8 to 22 s each on one shared H100.", "HSE06 relaxation in our DFT code, 11 runs (269 to 271 atoms): 278 to 3,979 s each on 16 vCPUs (AMD EPYC, Intel Xeon, Intel Xeon 6975P-C).", "HSE06 single point with a search for lower states in our DFT code, 9 runs (269 to 271 atoms): 558 to 1,816 s each on 32 vCPUs (AMD EPYC, AMD EPYC 9755, Intel Xeon).", "HISS single point with a search for lower states in our DFT code, 5 runs (269 to 270 atoms): 734 to 2,542 s each on 32 vCPUs (AMD EPYC, AMD EPYC 9755, Intel Xeon).", "TASK single point with a search for lower states in our DFT code, 4 runs (269 to 270 atoms): 107 to 372 s each on 16 vCPUs (AMD EPYC, AMD EPYC 9755)."]}